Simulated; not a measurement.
{"formula": "RuAl6", "space_group": "Cmcm", "property": "lattice thermal conductivity", "of": {"temperature_K": 600}, "method": {"name": "the phonons' Boltzmann equation by relaxation times, with three-phonon and isotope scattering but none by electrons, and wave-like tunnelling between branches, on forces from r²SCAN", "program": "The DFT code and phono3py 4.13, with our own scripts for the force constants", "known_error": "In our tests near 300 K, some in PBEsol, crystals that were too anharmonic for this method or had imaginary modes came out at 0.3 to 4 times the measured value."}, "notes": ["As calculated, the crystal has no gap, or one of under 0.1 eV. Heat that electrons carry, which is most of a good metal's, is left out, and so is their scattering of phonons.", "Wavevectors q are in the reciprocal axes of the conventional cell."], "caution": "Some of these results are doubtful; see the notes after them.", "values": {"conductivity_W_per_m_K": null}, "structure": {"cell": {"a": 7.465, "b": 6.505, "c": 8.945}, "sites": [["Ru", "4c", 0, 0.0349, 0.25], ["Al", "8e", 0.1806, 0, 0], ["Al", "8f", 0, 0.3577, 0.0988], ["Al", "8g", 0.1805, 0.7007, 0.25]], "relaxed_in": "r²SCAN", "starting_structure": "a calculated one from the Materials Project"}, "ground_state": {"method": "r²SCAN", "program": "dft", "energy_above_hull_meV_per_atom": 0, "magnetic_order": "none"}, "notes_on_the_results": {"notes": ["The conductivity isn't settled, since the fitted force constants give imaginary phonons, among them one of 17i cm⁻¹ at q = (2/7, 0, 0) (in the Brillouin zone of Cmcm), with 91% of its kinetic energy on Al, so the crystal may be unstable at 0 K in this method, though the fit's error can be as large in a soft mode.", "With the imaginary modes simply left out, phono3py gives 1.7 W/(m K) at 600 K, as a mean over directions, with principal values from 1.4 to 1.8. That is by relaxation times and tunnelling, and without four-phonon scattering. It may be far off, and counts as no value. In our test in DFT, five real crystals with modes of up to 110i cm⁻¹ came out at 0.3 to 1.9 times their measured conductivities.", "A separate calculation of its harmonic spectrum, by frozen waves, found no imaginary mode at its own wavevectors."]}, "run_times": {"this_property": ["Drawing of randomly displaced supercells: 2 s on 4 vCPUs (AMD EPYC).", "r²SCAN single point, 104 runs: from 10 s (42 atoms, 36 k-points) to 61 s (70 atoms, 48 k-points) on 16 vCPUs, summing to 49 min.", "phono3py, harmonic phonons, after a fit of force constants to given forces (14 atoms, 630 q-points): 53 s on 16 vCPUs (AMD EPYC).", "phono3py, phonon Boltzmann transport by relaxation times with three-phonon scattering, after a fit of force constants to given forces (14 atoms, 630 q-points): 3.4 min on 16 vCPUs (AMD EPYC).", "Together these used 14 vCPU-hours."]}}